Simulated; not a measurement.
{"material": "amorphous Hf₇₇Si₂₃ oxynitride with 29% N", "nominal_atomic_percent": {"Hf": 28.03, "N": 18.44, "O": 45.15, "Si": 8.37}, "how_its_cells_were_made": "The learned potential PET-MAD-S 1.6 cooled 6 melts of about 98 atoms (starting temperature 4400 to 4500 K) at 97 to 99 K/ps, with its pressure corrected to DFT's, to 45% of their starting temperature, and then to 300 K in a few ps. VASP, in r²SCAN+rVV10 without spin, then relaxed each glass's atoms and volume at 0 K. Springs kept the hot anions from pairing. So fast a quench leaves more disorder than a real glass has, and the composition may really crystallise or unmix.", "cell": "Number 6 of 6. One cell's values scatter about the glass's.", "atoms_in_the_cell": {"Hf": 28, "N": 18, "O": 45, "Si": 8}, "structure": {"method": "A learned potential's quench, last relaxed in r²SCAN+rVV10 by our DFT code.", "cubic_cell_side_angstrom": 10.749, "positions_angstrom": {"Hf": [[7.16, 4.32, 2.3], [3.14, 5.68, 6.64], [6.86, 1.47, 7.29], [3.28, 0.12, 10.7], [10.31, 10.0, 3.12], [1.01, 6.95, 4.2], [3.52, 0.0, 3.3], [2.11, 8.06, 1.21], [8.98, 7.06, 8.94], [6.12, 5.24, 8.96], [6.63, 9.59, 10.08], [8.37, 8.07, 1.43], [1.65, 8.24, 8.39], [9.2, 4.41, 10.51], [10.62, 9.97, 10.59], [6.21, 7.39, 6.9], [3.77, 2.63, 8.76], [9.14, 9.98, 7.16], [3.91, 3.11, 2.44], [4.25, 2.37, 5.63], [10.29, 2.36, 2.15], [6.47, 2.49, 10.69], [1.5, 3.35, 4.99], [7.3, 1.15, 2.44], [1.45, 10.1, 5.82], [6.69, 9.71, 4.44], [9.35, 1.75, 5.13], [7.68, 4.18, 5.61]], "N": [[9.27, 5.0, 8.51], [5.9, 2.75, 1.91], [8.49, 2.8, 1.05], [2.28, 8.07, 5.57], [8.25, 3.09, 3.84], [7.7, 0.23, 5.78], [2.23, 1.46, 9.34], [4.03, 4.06, 4.3], [4.73, 1.19, 7.5], [5.07, 5.36, 2.12], [8.54, 2.67, 6.97], [6.63, 5.26, 4.17], [0.1, 0.61, 1.31], [7.99, 9.57, 2.9], [1.82, 9.31, 10.28], [3.14, 3.56, 6.91], [2.76, 4.33, 1.23], [4.55, 6.61, 5.14]], "O": [[7.14, 7.75, 4.98], [10.17, 10.54, 5.35], [6.88, 5.45, 7.03], [6.15, 2.82, 5.8], [5.36, 9.27, 6.77], [1.13, 1.24, 6.79], [0.13, 4.06, 0.78], [10.73, 2.83, 8.7], [3.55, 0.14, 5.54], [7.08, 4.61, 0.01], [1.58, 5.37, 5.29], [1.6, 10.14, 3.75], [0.29, 9.05, 7.11], [8.23, 6.45, 2.65], [7.59, 10.74, 8.49], [6.55, 8.32, 0.81], [4.71, 6.34, 7.87], [8.71, 9.03, 10.31], [2.01, 6.35, 8.06], [10.61, 3.62, 6.16], [4.64, 9.06, 4.04], [4.51, 4.64, 10.1], [10.7, 7.86, 9.32], [10.56, 8.68, 1.5], [10.31, 8.19, 4.11], [4.67, 1.74, 10.33], [3.36, 6.84, 0.33], [2.82, 9.8, 7.63], [5.68, 0.58, 3.58], [6.82, 7.23, 9.01], [0.89, 3.96, 3.09], [9.01, 6.34, 0.13], [3.35, 9.55, 1.65], [4.73, 9.88, 9.75], [8.98, 5.78, 5.14], [2.77, 7.45, 3.18], [9.15, 0.93, 3.18], [6.94, 0.53, 0.51], [6.25, 3.15, 8.7], [0.94, 6.35, 2.03], [0.34, 1.93, 4.14], [10.42, 0.26, 8.75], [3.36, 1.26, 1.72], [8.32, 8.21, 7.3], [2.94, 1.95, 4.05]], "Si": [[4.95, 5.44, 3.9], [7.86, 6.48, 4.23], [3.63, 7.89, 4.54], [3.98, 5.41, 0.76], [9.82, 3.63, 7.6], [4.19, 10.4, 7.02], [1.25, 4.79, 1.73], [0.83, 1.42, 8.4]]}}, "density": {"method": "The volume that VASP's r²SCAN+rVV10 gave after the learned potential's quench.", "known_error": "It was 4% from the measured density (root mean square) in 45 oxide glasses and dense films.", "g_per_cm3": 8.28}, "thermal_conductivity": {"method": "Calculated by the harmonic theory of Allen and Feldman, in r²SCAN+rVV10 without spin, by our plane-wave PAW DFT code. That relaxed the cell's atoms again at its volume, to 0.003 eV/Å, and found its force constants by perturbation theory, at 500 eV and Γ. They were interpolated to 4×4×4 wavevectors, with the long-ranged forces of the Born charges. A mode's diffusivity sums its couplings to the others by the heat flux, and we gave that sum's delta function a Gaussian's standard deviation of 1.3 meV, which is four spacings of the lower half of the modes. The modes have Bose–Einstein statistics, and the structure is frozen at every temperature. Anharmonicity, the long free paths of sound waves, any electrons' heat and a film's interfaces are left out.", "known_error": "It usually reads low, and it failed its check on films. For about 55 bulk oxide glasses at room temperature, it gave a median 0.8 of the measured value, and 0.65 to 1.1 for eight in ten. About a quarter of those were measured as diffusivities, which we multiplied by our own heat capacities. For 19 oxide and nitride films the median was 0.8 too, but that range was 0.5 to 1.6, and it predicted the changes between one laboratory's films no better than assuming none. In–Zn and In–Ga–Zn oxides read 0.45 to 0.75, and no oxide of Hf or Zr could be checked. Other temperatures are nearly unchecked, and the cold values can be much lower still, as Si₃N₄'s was at 100 K.", "at_300_k_w_per_m_k": 0.699, "along_x_y_and_z_at_300_k_w_per_m_k": [0.645, 0.711, 0.74], "by_temperature_w_per_m_k": {"100 K": 0.341, "150 K": 0.466, "200 K": 0.566, "250 K": 0.642, "300 K": 0.699, "400 K": 0.773, "500 K": 0.816, "600 K": 0.842}}, "dielectric_response": {"method": "Perturbation theory in r²SCAN+rVV10 by our DFT code, on a shifted 2×2×2 mesh, with the ions' part from the harmonic modes at Γ. One soft mode can dominate that part in a cell.", "known_error": "These weren't themselves checked against measurements. In 356 oxide cells both constants were a median 2% above those of a method in VASP, whose static constant erred by about 25% against measured oxides. That one was 1.6 to 1.8 times too high for five of nine films with much La or Zr, and only 0.4 to 0.6 of the four highest measured constants, those of Nb₂O₅, SrTa₂O₆, LaLuO₃ and a bismuth borate.", "electronic_dielectric_constant": 4.7, "static_dielectric_constant": 17.8, "mean_born_charges_e": {"Hf": 4.76, "N": -2.85, "O": -2.44, "Si": 3.51}}, "run_times": ["r²SCAN+rVV10 relaxation, perturbation theory with a field and Allen–Feldman sums in our DFT code (99 atoms): 1,060 s on 16 vCPUs (AMD EPYC)."]}